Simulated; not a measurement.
{"formula": "KTaBr3Cl3", "space_group": "R3m", "property": "spin–orbit splittings at the band edges", "method": {"name": "r²SCAN with spin–orbit coupling", "program": "dft", "known_error": "In our tests on 11 semiconductors with no atom heavier than tellurium, r²SCAN's split-off energies were typically 5% under the measured ones (in Carrier and Wei, arXiv:cond-mat/0403409), while its gaps are usually too narrow, and its spin splittings have had only one test against measurement (Sakano et al., arXiv:1205.3005)."}, "notes": ["The bands, and so the gap, were made self-consistent with spin–orbit coupling, with no atom moved.", "The remaining notes are on the crystal's structure and ground state.", "The gap of a halide in r²SCAN+rVV10 is typically 25 to 35% too narrow, by our tests.", "With spin–orbit coupling a gap in r²SCAN+rVV10 is usually too narrow, so it needn't be nearer the real one than the gap without."], "values": {"r²SCAN_gap_without_the_coupling_eV": 2.19, "r²SCAN_gap_with_the_coupling_eV": 2.06, "valence_top_at": "Γ", "conduction_bottom_at": "Γ", "valence_spin_splitting_meV": 0, "valence_spin_splitting_coefficient_α_eV_Å": "under 0.05", "conduction_spin_splitting_meV": 0, "conduction_spin_splitting_coefficient_α_eV_Å": "under 0.05"}, "structure": {"cell": {"a": 7.167, "c": 17.391}, "sites": [["K", "3a", 0, 0, 0], ["Ta", "3a", 0, 0, 0.2524], ["Br", "9b", 0.1689, 0.8311, 0.8341], ["Cl", "9b", 0.156, 0.844, 0.329]], "relaxed_in": "r²SCAN+rVV10", "starting_structure": "a calculated one, made by putting other elements into a structure from the Materials Project or the Crystallography Open Database and relaxing it with the learned potential PET-OMat"}, "ground_state": {"method": "r²SCAN+rVV10", "program": "dft", "energy_above_hull_meV_per_atom": 30, "magnetic_order": "none"}, "notes_on_the_results": {"notes": ["Without the coupling, the valence edge at Γ has three levels within 121 meV. With it, the second pair of levels there lies 28 meV lower than the first, and the third 259 meV lower. The closest fit to one threefold level has a split-off energy of 230 meV. That doesn't count as a value, since the fit misses one of the levels by 33 meV.", "Without the coupling, the conduction edge isn't a threefold level that lies clear of the other bands, so it gets no split-off energy.", "Spins at the valence edge: the band's two branches lie within 1 meV of each other. Near Γ they have no splitting that is linear in k, or one with a coefficient under 0.05 eV Å. The fit gives about 0.019, which is too small to be resolved here.", "Spins at the conduction edge: the band's two branches lie within 1 meV of each other. Near Γ they have no splitting that is linear in k, or one with a coefficient under 0.05 eV Å. The fit gives about 0.033, which is too small to be resolved here."]}, "run_times": {"this_property": ["r²SCAN single point, 2 runs (8 atoms): 9 s (50 k-points) and 31 s (196 k-points) on 4 vCPUs (Intel Xeon).", "r²SCAN single point with band energies, 2 runs (8 atoms, 50 k-points): 10 s (bands at 8 k-points) and 16 s (bands at 33 k-points) on 4 vCPUs (Intel Xeon).", "r²SCAN+SOC single point with band energies (8 atoms, 50 k-points, with a search for the band edges over many further k-points): 24 s on 16 vCPUs (Intel Xeon).", "Together these used 11 vCPU-minutes."]}}